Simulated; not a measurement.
{"formula": "Y3Pd4Al2", "space_group": "C2/m", "property": "electric field gradients and quadrupole couplings", "method": {"name": "r²SCAN", "program": "our DFT code", "known_error": "In our tests on 74 crystals, 83 quadrupole couplings of various elements lay typically 10% from the measured ones, and within 25% four times in five, though small ones can be far off."}, "notes": ["The gradients are for atoms at rest. Vzz is the tensor's principal value of largest size. A coupling is the size of eQVzz/h, for the isotope's tabulated quadrupole moment Q (Stone, IAEA, INDC(NDS)-0833, 2021). A site's number counts its element's sites in the structure's order."], "caution": "Some of these results are doubtful; see the notes after them.", "structure": {"cell": {"a": 9.948, "b": 4.254, "c": 8.708, "beta": 96.38}, "sites": [["Y", "2a", 0, 0, 0], ["Y", "4i", 0.3755, 0, 0.6148], ["Pd", "4i", 0.0874, 0, 0.6361], ["Pd", "4i", 0.2826, 0, 0.9086], ["Al", "4i", 0.3236, 0, 0.2091]], "relaxed_in": "r²SCAN", "starting_structure": "a calculated one from the Alexandria database"}, "values": {"sites": {"Y1": {"Vzz_1e21_V_per_m2": -6.23, "asymmetry": 0.99}, "Y2": {"Vzz_1e21_V_per_m2": -3.32, "asymmetry": 0.36}, "Pd1": {"Vzz_1e21_V_per_m2": 14.8, "asymmetry": 0.73, "isotope": "105Pd", "quadrupole_coupling_size_MHz": 236, "highest_NQR_line_MHz": 65.1}, "Pd2": {"Vzz_1e21_V_per_m2": 9.34, "asymmetry": 0.17, "isotope": "105Pd", "quadrupole_coupling_size_MHz": 149, "highest_NQR_line_MHz": 44.5}, "Al": {"Vzz_1e21_V_per_m2": 3.43, "asymmetry": 0.15, "Vzz_axis": "at 79° to its shortest bond (to Pd)", "isotope": "27Al", "quadrupole_coupling_size_MHz": 12.2, "highest_NQR_line_MHz": 3.64}}}, "ground_state": {"method": "r²SCAN", "program": "our DFT code", "energy_above_hull_meV_per_atom": 42, "magnetic_order": "none"}, "notes_on_the_results": {"notes": ["By Löwdin's projections, Al's p orbital along the axis of Vzz holds 0.76 electrons, and the two across it 0.86 each on average. These counts move charge from anions to cations, so they compare only between sites with like neighbours, and to about 0.03 electron. In our tests an imbalance of under 0.2 electron followed the gradient poorly.", "The gradient at Pd1 and Pd2 is what is left of large parts that cancel. In our repeats of gradients over 0.3 × 10²¹ V/m² that passed our other checks, our DFT code's and VASP's sizes differed by over a quarter at 3 of 36 sites of Pd and 12 of 55 of Pt.", "At Y1, Y2, Pd1 and Pd2, a coarser mesh of k-points may change the gradient by up to a quarter, or by 0.04 × 10²¹ V/m² where it is small.", "Where the asymmetry is near 1, Vzz's sign and axis say little."]}, "run_times": {"this_property": ["Our DFT code, r²SCAN single point with electric field gradients, 2 runs (9 atoms): 16 s (1,080 k-points) and 26 s (2,400 k-points) on 16 vCPUs (AMD EPYC).", "Our DFT code, r²SCAN single point (9 atoms, 480 k-points): 14 s on 16 vCPUs (AMD EPYC).", "Together these used 15 vCPU-minutes."]}}